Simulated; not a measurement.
{"subject": "A step of wet etching: the Si–Si bond of SiH₂(SiH₃)–SiH₃, attacked in water by HF, with 2 further water molecules", "context": "The cluster is a free molecule that stands for one site of silicon, with no lattice to hold it. The etchant is met in dilute HF. Clusters and etchants are crossed systematically, so this needn't be a workable etch, and one step's rate isn't a film's etch rate.", "cluster_smiles": "[SiH3][SiH2:1][SiH3:2]", "etchant_smiles": "[FH:3]", "numbered_atoms": "1 is the centre, 2 leaves it, and 3 or an atom like it attacks. Protons on N, O, S and halogens are free to move, so the names are of the starting forms.", "total_charge": 0, "method": {"search": "A learned potential (OrbMol-v2), with a correction for the solvent that we fitted to DFT, searched at random for the complexes, intermediates and saddles, with protons passing directly or by way of the other molecules. It kept only paths on which the named etchant breaks the named bond, though a water may bind the centre too, and which leave the cluster's other bonds whole. So an attack by another of the molecules, on another bond or on a capping group may be faster. Most of that search ran on a quicker network that we taught to copy the potential, which then refined the lowest. All structures are closed shells, so no path by way of radicals, or of the solid's own electrons and holes, was searched.", "structures_and_vibrations": "B3LYP-D4 in PySCF, in a C-PCM continuum of water with SMD's radii (but at least 2 Å for metals), then converged the lowest candidates, followed each saddle downhill to both its ends by relaxations in short steps, and gave the vibrations, by differences of its forces. Its basis is def2-SVP on H to F, and def2-TZVP on heavier atoms without the main groups' f functions, with diffuse functions on N, chalcogens and halogens. Every structure, vibration and energy here is from DFT or beyond. ", "energies": "Final energies are single points by PySCF, in the def2-TZVPD basis with density fitting, in SMD's continuum of water at 25 °C, with SMD18's radii for Br and I and at least 2 Å for each metal. Elements past Kr have def2's scalar-relativistic core potentials, and there is no other relativity, no spin–orbit coupling and no counterpoise correction. The second continuum is C-PCM, with 1.2 times the van der Waals radii (1.32 Å for H, and at least 2.4 Å for metals) and no surface tensions. The values in a vacuum are on the same structures. There most ions with two or more negative charges don't bind their last electrons, which only the basis holds in. CCSD(T) is a composite estimate of its basis limit in a vacuum, with ωB97M-V's solvation energy added: Hartree–Fock in quadruple zeta, MP2's correlation extrapolated from triple and quadruple zeta (both by PySCF), and Psi4's DLPNO-CCSD(T) less its local MP2 in triple zeta, with its normal cut-offs, but for a tight one on pairs and looser ones on triples. The bases are jun-cc-pV(n+d)Z for H, B to F and Al to Cl, cc-pwCVnZ for the d block, and aug-cc-pwCVnZ less its highest diffuse shell for the heavier p block, with core potentials from Cu on. The d block's outer cores and the heavier p block's d shells are correlated, and other cores are frozen. On 14 small reactions of ours, the local approximation was 0.014 eV (0.6% of their mean size) from canonical CCSD(T) on average, and at most 0.04 eV (3%), and bound every complex a little too weakly.", "charges_and_bond_orders": "Charges, Wiberg's bond orders (both in intrinsic atomic orbitals) and frontier levels are ωB97M-V's in SMD. Atoms are numbered by their lines in that point's own structure, and angles are in degrees.", "free_energies": "A free energy adds to each method's energy the zero-point and thermal terms of a rigid rotor and harmonic oscillator, with Grimme's free-rotor entropy for soft modes, at 1 mol/L. Each state is the lowest arrangement that was found for it, with no symmetry number or entropy of conformers, so values are for one bond. Changes of conformer and of hydrogen bonds, the moves of protons away from an intermediate's centre or within the reactants' and products' complexes, and a metal's uptake of water are all taken to be fast.", "barriers_and_rates": "The barrier is the largest rise in free energy along the path, from the separate reactants, their complex, or any intermediate that is reached before that rise's top. B3LYP-D4, with estimated thermal terms, judges which minima off the path are so reached. But where such a minimum seemed deep enough to raise the barrier, and its way in lay within about 30 kJ/mol of that top, ωB97M-V at 25 °C settles it for all methods. Every method's barrier is along the path that is lowest by ωB97M-V, which needn't be its own lowest. Rates are Eyring's, with no tunnelling or recrossing. The continuum is that of pure water at 25 °C at every temperature, which is a rough stand-in for a hot or concentrated bath, and its own entropy is counted in the energy. Bringing molecules together costs a gas's entropy here, so a barrier from the separate reactants probably grows too fast with temperature, by roughly 15 kJ/mol in 100 K, and these rates give no reliable activation energy."}, "known_errors": "These calculations missed their check against measurements, in every method. On 31 measured rates of molecules in water, ωB97M-V's barriers are 13 kJ/mol (17%) off on average, which is over a hundredfold in rate. It orders 49 of 53 clearly different pairs of molecules' rates rightly, but its differences are about as far off as the measured ones are large. Against 19 etch rates of Si, Ge and their compounds, each taken as one site's barrier, it's 27 kJ/mol (30%) off, and orders only 16 of 21 clear pairs rightly, so it doesn't predict selectivities. Its 22 activation energies are 30 kJ/mol (51%) too low on average. No molecule tested an oxidation, fluoride's attack on Si, or any bond of Si or Ge but Si–O, and nothing tested HfO₂, ZrO₂, a low-k film or any III–V compound but AlN. For Si–Si and Si–H bonds, ωB97M-V's barriers are 4 kJ/mol (5%) off on average against five etch rates of silicon, in baths with no oxidant. In our own tests, three new searches in place of the one, with an earlier and less thorough way of following them up, moved 102 barriers by 4 kJ/mol (6%) on average, 13 of them by over 10, and by at most 26. Converging and vibrating the structures again in a triple-zeta basis on every atom moved 21 smaller cases' barriers by 1.2 kJ/mol (1.4%) on average, and by at most 4. The forces leave out the grid's response. Adding it, on a finer grid, moved 34 structures' free energies by 0.3 kJ/mol on average (0.4% of a typical barrier), and by at most 3.", "separate_reactants": {"about": "The zero of every level is the cluster alone at 1 mol/L, and the etchant together with its waters at 1 mol/L, each in the continuum.", "cluster": {"centre": "Si2", "centre's_charge": 0.2, "centre's_neighbours": [{"atoms": "Si2–Si3", "group": "SiH₃, which leaves", "length_ang": 2.348, "bond_order": 1.01, "charge": 0.4}, {"atoms": "Si2–Si1", "group": "SiH₃", "length_ang": 2.347, "bond_order": 1.01, "charge": 0.4, "angle_from_the_leaving_atom": 111}, {"atoms": "Si2–H7", "group": "H", "length_ang": 1.489, "bond_order": 0.96, "charge": -0.11, "angle_from_the_leaving_atom": 110}, {"atoms": "Si2–H8", "group": "H", "length_ang": 1.489, "bond_order": 0.96, "charge": -0.11, "angle_from_the_leaving_atom": 110}], "highest_filled_eV": -9.796, "lowest_empty_eV": 1.121}, "etchant_with_its_waters": {"molecules": "HF + 2 H₂O", "highest_filled_eV": -11.916}}, "mechanism": "associative: the centre takes a new group, and the bond breaks afterwards", "lowest_path_found": [{"point": "the reactants' complex", "molecules": "Si₃H₈ + HF + 2 H₂O", "free_energy_at_25_C_kJ_per_mol": {"ωB97M-V": 28.3, "PBE0-D3(BJ)": 26.4, "r²SCAN-D4": 27.8, "LC-ωPBE-D3(BJ)": 27.0, "CCSD(T)": 30.4, "ωB97M-V in C-PCM": 35.5}, "energy_without_thermal_terms_by_ωB97M-V_kJ_per_mol": -15.8, "centre": "Si2", "centre's_charge": 0.19, "centre's_neighbours": [{"atoms": "Si2–Si3", "group": "SiH₃, which leaves", "length_ang": 2.348, "bond_order": 1.01, "charge": 0.4}, {"atoms": "Si2–Si1", "group": "SiH₃", "length_ang": 2.347, "bond_order": 1.01, "charge": 0.4, "angle_from_the_leaving_atom": 111}, {"atoms": "Si2–H10", "group": "H", "length_ang": 1.489, "bond_order": 0.96, "charge": -0.12, "angle_from_the_leaving_atom": 110}, {"atoms": "Si2–H11", "group": "H", "length_ang": 1.489, "bond_order": 0.96, "charge": -0.11, "angle_from_the_leaving_atom": 109}]}, {"point": "saddle 1", "what": "Between the two ends of its descents, Si2–F4 forms, H15 moves from F4 to O5 and H16 moves from O5 to O6.", "unstable_mode_per_cm": "84i", "that_mode_mostly_changes": ["F4–H15"], "free_energy_at_25_C_kJ_per_mol": {"ωB97M-V": 114.5, "PBE0-D3(BJ)": 115.2, "r²SCAN-D4": 110.5, "LC-ωPBE-D3(BJ)": 123.0, "CCSD(T)": 134.2, "ωB97M-V in C-PCM": 139.6}, "energy_without_thermal_terms_by_ωB97M-V_kJ_per_mol": 60.5, "centre": "Si2", "centre's_charge": 0.57, "centre's_neighbours": [{"atoms": "Si2–Si3", "group": "SiH₃, which leaves", "length_ang": 2.35, "bond_order": 0.96, "charge": 0.31}, {"atoms": "Si2–Si1", "group": "SiH₃", "length_ang": 2.499, "bond_order": 0.78, "charge": 0.17, "angle_from_the_leaving_atom": 89}, {"atoms": "Si2–F4", "group": "F", "length_ang": 1.797, "bond_order": 0.34, "charge": -0.71, "hydrogen_bonds_accepted": 0, "angle_from_the_leaving_atom": 93}, {"atoms": "Si2–H10", "group": "H", "length_ang": 1.49, "bond_order": 0.91, "charge": -0.17, "angle_from_the_leaving_atom": 118}, {"atoms": "Si2–H11", "group": "H", "length_ang": 1.501, "bond_order": 0.87, "charge": -0.19, "angle_from_the_leaving_atom": 122}], "other_changing_bonds": [{"atoms": "F4–H15", "length_ang": 2.434, "bond_order": 0}, {"atoms": "O5–H16", "length_ang": 1.342, "bond_order": 0.31}, {"atoms": "O6–H16", "length_ang": 1.11, "bond_order": 0.52}]}, {"point": "intermediate 1", "what": "an adduct", "molecules": "Si₃H₈F⁻ + H₃O⁺ + H₂O", "free_energy_at_25_C_kJ_per_mol": {"ωB97M-V": 111.0, "PBE0-D3(BJ)": 108.4, "r²SCAN-D4": 105.5, "LC-ωPBE-D3(BJ)": 119.7, "CCSD(T)": 129.1, "ωB97M-V in C-PCM": 135.4}, "energy_without_thermal_terms_by_ωB97M-V_kJ_per_mol": 60.4, "centre": "Si2", "centre's_charge": 0.61, "centre's_neighbours": [{"atoms": "Si2–Si3", "group": "SiH₃, which leaves", "length_ang": 2.512, "bond_order": 0.77, "charge": 0.17}, {"atoms": "Si2–Si1", "group": "SiH₃", "length_ang": 2.347, "bond_order": 0.96, "charge": 0.32, "angle_from_the_leaving_atom": 90}, {"atoms": "Si2–F4", "group": "F", "length_ang": 1.778, "bond_order": 0.35, "charge": -0.71, "hydrogen_bonds_accepted": 0, "angle_from_the_leaving_atom": 175}, {"atoms": "Si2–H10", "group": "H", "length_ang": 1.495, "bond_order": 0.89, "charge": -0.17, "angle_from_the_leaving_atom": 88}, {"atoms": "Si2–H11", "group": "H", "length_ang": 1.504, "bond_order": 0.85, "charge": -0.21, "angle_from_the_leaving_atom": 88}]}, {"point": "saddle 2", "what": "Between the two ends of its descents, Si2–Si3 breaks and H18 moves from O6 to Si3.", "unstable_mode_per_cm": "102i", "that_mode_mostly_changes": ["Si2–Si3", "Si3–H18"], "free_energy_at_25_C_kJ_per_mol": {"ωB97M-V": 120.2, "PBE0-D3(BJ)": 120.3, "r²SCAN-D4": 115.5, "LC-ωPBE-D3(BJ)": 130.9, "CCSD(T)": 139.4, "ωB97M-V in C-PCM": 143.2}, "energy_without_thermal_terms_by_ωB97M-V_kJ_per_mol": 69.0, "centre": "Si2", "centre's_charge": 0.67, "centre's_neighbours": [{"atoms": "Si2–Si3", "group": "SiH₃, which leaves", "length_ang": 2.739, "bond_order": 0.58, "charge": -0.02}, {"atoms": "Si2–Si1", "group": "SiH₃", "length_ang": 2.336, "bond_order": 0.98, "charge": 0.33, "angle_from_the_leaving_atom": 86}, {"atoms": "Si2–F4", "group": "F", "length_ang": 1.732, "bond_order": 0.41, "charge": -0.68, "hydrogen_bonds_accepted": 0, "angle_from_the_leaving_atom": 171}, {"atoms": "Si2–H10", "group": "H", "length_ang": 1.485, "bond_order": 0.9, "charge": -0.18, "angle_from_the_leaving_atom": 89}, {"atoms": "Si2–H11", "group": "H", "length_ang": 1.488, "bond_order": 0.89, "charge": -0.17, "angle_from_the_leaving_atom": 76}], "other_changing_bonds": [{"atoms": "Si3–H18", "length_ang": 2.472, "bond_order": 0.05}]}, {"point": "the products' complex", "molecules": "Si₂H₅F + SiH₄ + 2 H₂O", "free_energy_at_25_C_kJ_per_mol": {"ωB97M-V": -55.8, "PBE0-D3(BJ)": -26.2, "r²SCAN-D4": -39.3, "LC-ωPBE-D3(BJ)": -38.4, "CCSD(T)": -45.7, "ωB97M-V in C-PCM": -52.8}, "energy_without_thermal_terms_by_ωB97M-V_kJ_per_mol": -97.0, "centre": "Si2", "centre's_charge": 0.89, "centre's_neighbours": [{"atoms": "Si2–Si3", "group": "SiH₄, which leaves", "length_ang": 4.031, "bond_order": 0, "charge": 0.58}, {"atoms": "Si2–Si1", "group": "SiH₃", "length_ang": 2.344, "bond_order": 0.98, "charge": 0.35}, {"atoms": "Si2–F4", "group": "F", "length_ang": 1.67, "bond_order": 0.54, "charge": -0.63, "hydrogen_bonds_accepted": 0}, {"atoms": "Si2–H10", "group": "H", "length_ang": 1.478, "bond_order": 0.92, "charge": -0.16}, {"atoms": "Si2–H11", "group": "H", "length_ang": 1.479, "bond_order": 0.91, "charge": -0.17}], "imaginary_modes_counted_as_real_per_cm": ["34i"]}], "barrier": {"at_25_C_kJ_per_mol": {"ωB97M-V": 120.2, "PBE0-D3(BJ)": 120.3, "r²SCAN-D4": 115.5, "LC-ωPBE-D3(BJ)": 130.9, "CCSD(T)": 139.4, "ωB97M-V in C-PCM": 143.2}, "range_over_the_methods_kJ_per_mol": 27.7, "that_range_as_percent_of_ωB97M-V's_barrier": 23, "by_ωB97M-V_it_runs": "from the separate reactants to saddle 2", "its_parts_by_ωB97M-V_kJ_per_mol": {"energy_in_a_vacuum": 145.3, "the_continuum": -76.3, "zero_point_energy": 3.4, "thermal_enthalpy": -0.5, "minus_T_times_entropy": 48.3}, "the_same_rise_by_the_structures'_B3LYP-D4_kJ_per_mol": 145.2}, "rates": [{"celsius": 25, "barrier_by_ωB97M-V_kJ_per_mol": 120.2, "log10_of_the_rate_per_second_with_1_mol_per_L_of_etchant": {"ωB97M-V": -8.3, "PBE0-D3(BJ)": -8.3, "r²SCAN-D4": -7.4, "LC-ωPBE-D3(BJ)": -10.1, "CCSD(T)": -11.6, "ωB97M-V in C-PCM": -12.3}, "log10_of_the_dilute_rate_constant_from_the_separate_reactants_by_ωB97M-V_L_per_mol_s": -8.3}, {"celsius": 80, "barrier_by_ωB97M-V_kJ_per_mol": 129.3, "log10_of_the_rate_per_second_with_1_mol_per_L_of_etchant": {"ωB97M-V": -6.3, "PBE0-D3(BJ)": -6.3, "r²SCAN-D4": -5.6, "LC-ωPBE-D3(BJ)": -7.8, "CCSD(T)": -9.1, "ωB97M-V in C-PCM": -9.7}}], "net_reaction": {"about": "That bond's reaction with the neutral reagent, between separate molecules in the continuum with no explicit water, each at 1 mol/L but for water, which is pure. Against eight measured equilibria, ωB97M-V's net reactions are 28 kJ/mol (109%) too favourable for the four in which HF replaces a borate's OH, and 6 (47%) off on average for the rest. Against the NBS tables (Wagman et al., J. Phys. Chem. Ref. Data 11, Suppl. 2, 1982), ωB97M-V in SMD hydrates a lone HF 14 kJ/mol (43%) too weakly, and a water 4 kJ/mol (16%) too strongly, which by itself makes the side with HF too high.", "smiles": "F + [SiH3][SiH2][SiH3] >> F[SiH2][SiH3] + [SiH4]", "free_energy_at_25_C_kJ_per_mol": {"ωB97M-V": -104.9, "PBE0-D3(BJ)": -81.4, "r²SCAN-D4": -97.3, "LC-ωPBE-D3(BJ)": -89.7, "CCSD(T)": -98.3, "ωB97M-V in C-PCM": -106.2}, "energy_without_thermal_terms_by_ωB97M-V_kJ_per_mol": -98.1}, "starts_in_the_search": 9021, "series": ["Si–SiH₃, with H or SiH₃ on the centre, in which what changes is the number of SiH₃ groups on the centre", "Si(SiH₃)–SiH₃, with H or OH on the centre, in which what changes is the number of OH groups on the centre", "Si(SiH₃)–SiH₃, with H or F on the centre, in which what changes is the number of F groups on the centre", "MH₂ with two M′H₃ groups, one of which leaves, in which what changes is the elements M and M′", "SiH₂(SiH₃)–SiH₃ with each etchant"], "structures_ang": {"the separate cluster": ["Si 0.111 -1.782 0.814", "Si -0.860 0.305 0.353", "Si 0.521 1.559 -1.073", "H 0.327 -2.533 -0.451", "H 1.427 -1.596 1.481", "H -0.759 -2.597 1.703", "H -2.189 0.105 -0.289", "H -1.071 1.049 1.626", "H -0.070 2.893 -1.359", "H 0.709 0.839 -2.360", "H 1.854 1.757 -0.445"], "the reactants' complex": ["Si -0.305 1.069 2.732", "Si 1.278 0.560 1.075", "Si 0.710 1.573 -0.965", "F 0.117 -1.237 -3.848", "O 0.092 -2.264 -1.623", "O -2.001 -1.339 -0.184", "H -0.434 2.543 2.880", "H -1.633 0.515 2.355", "H 0.088 0.496 4.047", "H 1.365 -0.917 0.905", "H 2.618 1.048 1.506", "H 1.635 1.155 -2.051", "H 0.784 3.051 -0.824", "H -0.678 1.210 -1.356", "H 0.113 -1.636 -2.933", "H -0.645 -1.911 -1.057", "H 0.909 -2.086 -1.131", "H -1.914 -1.451 0.776", "H -2.099 -0.381 -0.307"], "saddle 1": ["Si -0.167 -0.717 2.255", "Si -0.943 1.116 0.743", "Si -1.803 -0.516 -0.712", "F -1.254 2.462 -0.406", "O 1.526 1.258 -1.861", "O 2.174 -0.847 -0.785", "H 0.376 -0.274 3.587", "H 1.058 -1.363 1.631", "H -0.999 -1.921 2.606", "H -1.854 1.704 1.765", "H 0.504 1.514 0.742", "H -0.802 -1.597 -0.945", "H -2.256 -0.061 -2.061", "H -2.978 -1.171 -0.065", "H 0.894 1.757 -1.308", "H 1.850 0.100 -1.264", "H 1.066 1.093 -2.702", "H 1.851 -1.595 -1.323", "H 1.755 -0.944 0.102"], "intermediate 1": ["Si -2.129 0.627 0.354", "Si -1.091 -0.780 -1.211", "Si 0.570 1.032 -1.729", "F -2.185 -2.151 -0.924", "O 1.699 0.606 1.818", "O 1.345 -1.777 1.535", "H -3.340 0.094 1.048", "H -1.162 1.008 1.425", "H -2.540 1.900 -0.308", "H -1.492 -0.735 -2.650", "H 0.074 -1.641 -0.803", "H 1.641 0.592 -2.691", "H 0.052 2.299 -2.355", "H 1.412 1.593 -0.596", "H 2.192 -2.238 1.405", "H 1.600 1.024 0.929", "H 0.973 0.963 2.365", "H 1.539 -0.519 1.689", "H 0.843 -1.896 0.700"], "saddle 2": ["Si -1.467 -1.321 0.444", "Si -1.166 0.976 0.739", "Si -0.742 1.086 -1.964", "F -1.636 1.095 2.403", "O 2.313 -0.696 1.776", "O 2.176 -0.103 -0.588", "H -0.202 -1.954 -0.020", "H -2.500 -1.577 -0.598", "H -1.897 -2.067 1.667", "H 0.204 1.509 0.951", "H -2.203 1.924 0.250", "H -2.044 0.687 -2.615", "H -0.632 2.545 -2.345", "H 0.262 0.463 -2.920", "H 1.797 -1.497 1.971", "H 1.910 0.010 2.312", "H 2.218 -0.388 0.488", "H 1.259 0.200 -0.813", "H 2.348 -0.892 -1.136"], "the products' complex": ["Si -0.775 1.223 -1.679", "Si 1.320 1.088 -0.637", "Si 0.350 -2.821 -0.498", "F 2.329 0.470 -1.815", "O -1.498 0.046 2.386", "O -0.135 2.068 1.141", "H -1.186 2.644 -1.833", "H -0.742 0.604 -3.032", "H -1.804 0.518 -0.871", "H 1.989 2.370 -0.326", "H 1.460 0.072 0.427", "H -0.119 -4.171 -0.897", "H 0.071 -1.861 -1.593", "H 1.809 -2.858 -0.232", "H -0.603 1.357 1.644", "H -1.279 -0.071 3.325", "H -1.249 -0.796 1.972", "H -0.368 -2.393 0.727", "H 0.430 2.512 1.791"]}, "run_times": ["search by a learned potential (OrbMol-v2) plus a model of solvation, 3 runs (8 to 19 atoms): 46 to 1,009 s each on 16 vCPUs (AMD EPYC).", "convergence of saddles, with the descents to their ends, by B3LYP-D4 in C-PCM water, in PySCF, 3 runs (19 atoms): 288 to 456 s each on 8 vCPUs (AMD EPYC, Intel Xeon).", "relaxation of the lowest candidates by B3LYP-D4 in C-PCM water, in PySCF, 3 runs (19 atoms): 190 to 258 s each on 8 vCPUs (AMD EPYC).", "vibrations by B3LYP-D4 in C-PCM water, in PySCF, 5 runs (19 atoms): 154 to 282 s each on 16 vCPUs (AMD EPYC, Intel Xeon).", "relaxation of the lowest candidates by B3LYP-D4 in C-PCM water, in PySCF, 5 runs (2 to 11 atoms): 12 to 59 s each on 4 vCPUs (AMD EPYC).", "vibrations by B3LYP-D4 in C-PCM water, in PySCF, 5 runs (2 to 11 atoms): 7 to 121 s each on 4 vCPUs (AMD EPYC).", "search by a learned potential (OrbMol-v2) plus a model of solvation, 3 runs (2 to 8 atoms): 11 to 25 s each on 4 vCPUs (AMD EPYC).", "def2-TZVPD single points in PySCF, in four functionals in SMD water, and in ωB97M-V also in C-PCM and a vacuum, 10 runs (2 to 19 atoms): 11 to 273 s each on 4 vCPUs (AMD EPYC)."]}